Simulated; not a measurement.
{"formula": "Y2FeSn4", "space_group": "Amm2", "property": "Mössbauer parameters", "of": {"nucleus": "119Sn"}, "method": {"name": "r²SCAN", "program": "dft", "known_error": "In our tests its isomer shifts missed 27 measured ones by 0.12 mm/s on average, and its splittings were typically a quarter off, and too large for tin(II)."}, "notes": ["The parameters are for atoms at rest. Velocities are for the γ ray of 23.87 keV. The splitting has the sign of eQVzz, for the excited level's tabulated quadrupole moment Q of −132 mb (Stone, IAEA, INDC(NDS)-0833, 2021). A site's number counts its element's sites in the structure's order.", "The hyperfine field rests on the calculated magnetic order, leaves out its orbital and dipolar parts, and isn't given as a value. At Sb in Pd₂MnSb it was 15% too large (Phys. Rev. C 13, OSTI 7362589).", "The isomer shift is against CaSnO₃ or SnO₂, from the density at the nucleus by a straight line that is fitted to the measured shifts of 27 sites. How well it ranks similar crystals hasn't been tested.", "Spin–orbit coupling is left out, which can move the gradients at and beside Sn. In our tests it moved some heavy elements' by next to nothing, and Bi's in Bi₂Se₃ by over half.", "The gradients are those of the magnetic state, whose order, uneven filling of the orbitals or slight distortion can give a site a gradient or an asymmetry that the structure's symmetry forbids.", "Where the asymmetry is near 1, the signs and Vzz's axis say little.", "The remaining notes are on the crystal's structure and ground state.", "r²SCAN puts the magnetic metals Cr, Fe and Co too low in energy beside many of their compounds, so one that has been made can seem unstable, most of all where that element is among its competing phases.", "r²SCAN can give a metal moments that are too large, or that the real one lacks, and can choose the wrong order."], "caution": "The crystal's structure or ground state is in some doubt; see the notes after the results.", "values": {"sites": {"Sn1": {"isomer_shift_mm_per_s": 1.97, "quadrupole_splitting_mm_per_s": -2.1, "Vzz_1e21_V_per_m2": 25.3, "asymmetry": 0.07, "Vzz_axis": "along a", "contact_hyperfine_field_T": null}, "Sn2": {"isomer_shift_mm_per_s": 1.83, "quadrupole_splitting_mm_per_s": -0.66, "Vzz_1e21_V_per_m2": 7.66, "asymmetry": 0.48, "Vzz_axis": "along a", "contact_hyperfine_field_T": null}, "Sn3": {"isomer_shift_mm_per_s": 2.21, "quadrupole_splitting_mm_per_s": 1.65, "Vzz_1e21_V_per_m2": -17.7, "asymmetry": 0.91, "Vzz_axis": "along b", "contact_hyperfine_field_T": null}, "Sn4": {"isomer_shift_mm_per_s": 1.98, "quadrupole_splitting_mm_per_s": -1.97, "Vzz_1e21_V_per_m2": 23.6, "asymmetry": 0.23, "Vzz_axis": "along b", "contact_hyperfine_field_T": null}}, "mean_isomer_shift_mm_per_s": 2.0}, "structure": {"cell": {"a": 4.497, "b": 4.501, "c": 16.914}, "sites": [["Y", "2a", 0, 0, 0], ["Y", "2b", 0.5, 0, 0.2088], ["Fe", "2a", 0, 0, 0.7973], ["Sn", "2a", 0, 0, 0.3649], ["Sn", "2a", 0, 0, 0.6499], ["Sn", "2b", 0.5, 0, 0.5358], ["Sn", "2b", 0.5, 0, 0.8623]], "relaxed_in": "r²SCAN", "starting_structure": "a guess, made by putting other elements into a known structure and scaling its cell"}, "ground_state": {"method": "r²SCAN", "program": "dft", "energy_above_hull_meV_per_atom": 116, "magnetic_order": "antiferromagnetic"}, "notes_on_the_results": {"notes": ["At Sn1 the calculation gives a contact hyperfine field of size 2.4 T.", "At Sn2 the calculation gives a contact hyperfine field of size 5.2 T.", "At Sn3 the calculation gives a contact hyperfine field of size 0.5 T.", "At Sn4 the calculation gives a contact hyperfine field of size 12.6 T.", "By Löwdin's projections, Sn1's valence shell holds 1.41 s and 2.87 p electrons, of which the p orbital along the axis of Vzz holds 0.78 electrons, and the two across it 1.04 each on average; Sn3's valence shell holds 1.46 s and 2.78 p electrons, of which the p orbital along the axis of Vzz holds 1.11 electrons, and the two across it 0.84 each on average; Sn4's valence shell holds 1.42 s and 2.89 p electrons, of which the p orbital along the axis of Vzz holds 0.80 electrons, and the two across it 1.04 each on average. These counts move charge from anions to cations, so they compare only between sites with like neighbours, and to about 0.03 electron. In our tests such counts followed large changes of a gradient, but not always those of about 10%. In a few test crystals an s electron was worth about +3.6 mm/s of shift, and a p electron −0.4.", "The remaining notes are on the crystal's structure and ground state.", "In its magnetic order, a distortion shifts atoms by up to 0.03 Å, which is averaged out in the structure that is given."]}, "run_times": {"this_property": ["r²SCAN single point with electric field gradients, 2 runs (14 atoms, spin-polarised): 69 s (270 k-points) and 2.1 min (560 k-points) on 16 vCPUs (AMD EPYC).", "r²SCAN single point (14 atoms, 288 k-points, spin-polarised): 93 s on 16 vCPUs (AMD EPYC).", "Together these used 78 vCPU-minutes."]}}